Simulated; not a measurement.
{"formula": "Mg2In5Bi5", "space_group": "C2/m", "property": "electric field gradients and quadrupole couplings", "method": {"name": "r²SCAN+rVV10", "program": "dft", "known_error": "In our tests on 74 crystals, 83 quadrupole couplings of various elements lay typically 10% from the measured ones, and within 25% four times in five, though small ones can be far off."}, "notes": ["The gradients are for atoms at rest. Vzz is the tensor's principal value of largest size. A coupling is the size of eQVzz/h, for the isotope's tabulated quadrupole moment Q (Stone, IAEA, INDC(NDS)-0833, 2021, and for Bi arXiv:2503.19488). A site's number counts its element's sites in the structure's order. The gradients are calculated with harder PAW data than usual, which can change the gradients at elements other than Bi by about a tenth.", "Spin–orbit coupling is left out, which can move the gradients at and beside In and Bi. In our tests it moved some heavy elements' by next to nothing, and Bi's in Bi₂Se₃ by over half."], "caution": "Some of these results are doubtful; see the notes after them.", "values": {"sites": {"Mg": {"Vzz_1e21_V_per_m2": 0.7, "asymmetry": 0.62, "isotope": "25Mg", "quadrupole_coupling_size_MHz": 3.37, "highest_NQR_line_MHz": 0.948}, "In1": {"Vzz_1e21_V_per_m2": -3.64, "asymmetry": 0.69, "isotope": "115In", "quadrupole_coupling_size_MHz": 68.0, "highest_NQR_line_MHz": 10.9}, "In2": {"Vzz_1e21_V_per_m2": 7.79, "asymmetry": 0.44, "isotope": "115In", "quadrupole_coupling_size_MHz": 145, "highest_NQR_line_MHz": 23.9}, "In3": {"Vzz_1e21_V_per_m2": 4.94, "asymmetry": 0.96, "isotope": "115In", "quadrupole_coupling_size_MHz": 92.2, "highest_NQR_line_MHz": 14.2}, "Bi1": {"Vzz_1e21_V_per_m2": -10.6, "asymmetry": 0.14, "Vzz_axis": "at 26° to its shortest bond (to In)", "isotope": "209Bi", "quadrupole_coupling_size_MHz": 108, "highest_NQR_line_MHz": 18.0}, "Bi2": {"Vzz_1e21_V_per_m2": 44.1, "asymmetry": 0.38, "Vzz_axis": "towards a neighbouring In", "isotope": "209Bi", "quadrupole_coupling_size_MHz": 450, "highest_NQR_line_MHz": 74.0}, "Bi3": {"Vzz_1e21_V_per_m2": -19.6, "asymmetry": 0.83, "Vzz_axis": "towards a neighbouring Mg", "isotope": "209Bi", "quadrupole_coupling_size_MHz": 200, "highest_NQR_line_MHz": 31.5}}}, "structure": {"cell": {"a": 7.413, "b": 5.304, "c": 18.243, "beta": 97.1}, "sites": [["Mg", "4i", 0.1749, 0, 0.7372], ["In", "2a", 0, 0, 0], ["In", "4i", 0.3236, 0, 0.164], ["In", "4i", 0.3923, 0, 0.5823], ["Bi", "2c", 0, 0, 0.5], ["Bi", "4i", 0.2176, 0, 0.321], ["Bi", "4i", 0.3253, 0, 0.9021]], "relaxed_in": "r²SCAN+rVV10", "starting_structure": "a calculated one from the Alexandria database"}, "ground_state": {"method": "r²SCAN+rVV10", "program": "dft", "energy_above_hull_meV_per_atom": 71, "magnetic_order": "none"}, "notes_on_the_results": {"notes": ["At Bi1, a coarser mesh of k-points changes the gradient by 8%.", "By Löwdin's projections, Bi1's p orbital along the axis of Vzz holds 1.11 electrons, and the two across it 1.07 each on average; Bi2's p orbital along the axis of Vzz holds 1.07 electrons, and the two across it 1.36 each on average; Bi3's p orbital along the axis of Vzz holds 1.25 electrons, and the two across it 1.07 each on average. These counts move charge from anions to cations, so they compare only between sites with like neighbours, and to about 0.03 electron. In our tests such counts followed large changes of a gradient, but not always those of about 10%.", "At Mg, In1, In2 and In3, a coarser mesh of k-points may change the gradient by up to a quarter, or by 0.04 × 10²¹ V/m² where it is small.", "Where the asymmetry is near 1, Vzz's sign and axis say little."]}, "run_times": {"this_property": ["r²SCAN+rVV10 single point with electric field gradients, 2 runs (12 atoms, 800 eV cutoff): 53 s (288 k-points) and 61 s (588 k-points) on 16 vCPUs (AMD EPYC).", "r²SCAN+rVV10 single point (12 atoms, 288 k-points): 33 s on 16 vCPUs (AMD EPYC).", "Together these used 39 vCPU-minutes."]}}